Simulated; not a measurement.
{"step": "Pt(MeCp)(CH3)3* → Pt(MeCp)(CH3)2* + CH3*", "covered_by": "N(CH3)2*, 6 in the cell, or 3.8 a nm²", "abbreviations": {"MeCp": "methylcyclopentadienyl, C6H7"}, "face": "PtSi(011)", "about": "Part of a network of reactions for the thermal atomic layer deposition of PtSi on itself. The slab was cut from the crystal at rev-vdW-DF2's lattice (a = 5.657, b = 3.626, c = 5.967 Å), and is 8.2 Å thick, with its lowest 50% of atoms held and Si outermost. In rev-vdW-DF2 it had the lowest surface energy of 37 endings of 9 low-index faces that aren't polar, each in its smallest cell, at chemical potentials midway between those of the film's equilibria with its two neighbouring solids. In rev-vdW-DF2's tests of this slab with Cl, CO and an adatom, a finer k-mesh than the energies' moved an energy of adsorption by up to 0.02 eV (1.4%), and more held layers by 0.11 eV (9.7%), where the percentages are of those energies' mean size.", "method": "Plane-wave PAW DFT in our DFT code. rev-vdW-DF2 made the structures and vibrations, from starts that learned potentials proposed, and r²SCAN+rVV10, optB88-vdW and RPBE are single points on those structures. optB88-vdW is close kin to rev-vdW-DF2, so their agreement shows little. RPBE has no dispersion, so it binds large fragments too weakly, to the slab and to each other. A star marks what is adsorbed. Energies are electronic, with no zero-point energy unless they say so. PET-MAD ran with D3 dispersion. The slab is Pt48Si48, with its lowest 48 atoms held, in a cell of 1.58 nm² by 27.5 Å, with a dipole correction. Its k-mesh is 2×2 shifted for structures and 2×2 shifted for energies, which are extrapolated from a Gaussian smearing of 0.2 eV. Each energy had a search for lower electronic states. rev-vdW-DF2's also tested for a magnet, and the other methods have spin only where it found one. In a bond or a structure the slab's atoms are marked (s) and the layer's (l), and z is from the slab's highest atom under the layer alone. Atoms count as bonded within 1.22 times the sum of their covalent radii plus 0.1 Å, and hollows of different stacking aren't told apart. Wavenumbers are with the slab held still, so by the reduced mass the stretch of a bond to one of its atoms is too low, by up to about half where that atom is much the lighter. The layer is held still too, so the stretch of a heavy atom's bond to one of its light atoms can be several times too low. The layer's copies are spectators, and whatever the equation names is added to them. Every structure has that same count, which stay whole on the slab but are arranged anew, and its energy is taken against the layer alone, as its own search arranged it, which needn't be the lowest way. What is added can squeeze the spectators into the rest of a small cell, which can cost more than on a wide face at this coverage. Only a metal atom that is added, bare or in a complex, may bond to spectators, and not if one of its ligands is their like. Any other bond to one counts as another species, and so as another step. Whether such a layer would form, or last at a process's temperature, isn't tested here. Each reactant and product is at its lowest found, in a cell of its own with the whole layer. But Pt(MeCp)(CH3)3* was sought by landing the free molecule, so a lower form may lie behind a barrier. A path may pass through such a form, and the values still count from the given one.", "the_layer_alone_in_rev-vdW-DF2": {"copies_by_their_bonds": {"N to 1 Si": 6}}, "search": "The learned potential PET-MAD began 36 scans and 80 guesses with the bonds half made, tried tops in 144 further arrangements of the spectators, and refined the lowest. A further search put DFT's top on the clean face among the spectators. DFT tried only the lowest few paths, and a lower one may exist. Moves between sites, of the spectators too, are taken to be faster than the step.", "known_errors": ["Against 15 barriers of small molecules on Ru, Rh, Ir and NiAl, derived from measurements (three are those of functionals that match molecular beams, one of them RPBE), the mean absolute error was 0.41 eV (46% of the mean size) in rev-vdW-DF2, 0.50 (55%) in r²SCAN+rVV10, 0.35 (39%) in optB88-vdW and 0.16 (18%) in RPBE. On average rev-vdW-DF2 put the 7 from the gas 0.56 eV (77%) too low, the 5 splittings on the surface 0.29 eV (31%) too low and the 3 recombinations 0.28 eV (22%) too high. In rev-vdW-DF2, 29 differences between them of over 0.2 eV (0.87 on average) were 58% off, and 86% had the right sign. So rev-vdW-DF2 missed our pass mark (0.2 eV and 25%, with differences under 50% off and 85% right in sign). RPBE met it. Trends between faces are barely tested. No measured case had a halogen, a precursor or a large ligand, or was on Mo or a silicide.", "In all 26 whole reactions that were checked against tabulated enthalpies (of metal halides, carbonyls and RuO₄), all four methods put the way from the gaseous precursor to the film too far uphill, by a mean 1.6 to 1.9 eV a molecule (47% to 57% of the mean size). Their spread doesn't show this error, and how it's shared among the steps is unknown.", "That check is of clean faces. Among spectators only two values were checked, water's binding among O on Ru and CO's barrier to burning among O on Rh (with 0.44 of a layer, against the measured 0.5), and the mean absolute error was 0.18 eV (20% of the mean size) in rev-vdW-DF2, 0.33 (37%) in r²SCAN+rVV10, 0.18 (21%) in optB88-vdW and 0.27 (30%) in RPBE. These are too few for a pass.", "A lower arrangement may exist. A fragment that is no step's reactant has seldom had such a start.", "Of 161 random states and tops on covered faces, a search twice as long from another seed found one lower by over 0.1 eV for 29 (18%), by 1.12 eV at most, and only a higher one for 25. It found one for 1 of the 2 that had none.", "In 14 random cases with no spin in the narrower cells, VASP's r²SCAN+rVV10 gave the saddles' heights over their two ends within 0.008 eV of this program's on average (1.0% of their mean size), and 0.04 eV at worst."], "outcome": "The top is a saddle that was converged on DFT's forces, with a negative curvature along its mode. DFT relaxations from its two sides gave the structures before and after it. Those could stop at 0.05 eV/Å, so either may be a shelf and no true minimum.", "top_above_the_reactants_eV": {"covered": {"rev-vdW-DF2": 0.63, "r²SCAN+rVV10": 0.49, "optB88-vdW": 0.59, "RPBE": 1.64, "range": "1.15 eV, 137% of their mean size (0.14 eV without RPBE)"}, "clean": {"r²SCAN+rVV10": 0.65, "optB88-vdW": 0.55, "RPBE": 0.7}}, "top_above_the_free_molecule_eV": {"covered": {"rev-vdW-DF2": 0.12, "r²SCAN+rVV10": -0.11, "optB88-vdW": -0.12, "RPBE": 1.99, "range": "2.11 eV, 361% of their mean size (0.24 eV without RPBE)", "signs": "differ"}, "clean": {"r²SCAN+rVV10": -0.61, "optB88-vdW": -0.57, "RPBE": 0.77}}, "rise_of_the_top_from_the_clean_face_eV": {"r²SCAN+rVV10": 0.5, "optB88-vdW": 0.45, "RPBE": 1.22, "signs": "agree"}, "rates": {"about": "By transition-state theory, at kT/h over the highest in free energy of the top and the two sides, with no tunnelling, diffusion or count of equivalent paths. Where two fragments meet, a constant is per site, and is to be multiplied by both coverages. The adsorbate's atoms vibrate harmonically on a rigid slab, with imaginary modes and those under 50 cm⁻¹ raised to that, which understates the entropy of what is loosely bound. They leave out the layer's own vibrations and the entropy of its arrangements. The products apart have no energy here, so no rise to them is counted.", "°C": [200, 300, 400], "forward": {"rev-vdW-DF2_zero_point_change_to_the_top_eV": -0.05, "rev-vdW-DF2_prefactor_over_the_top_at_300_°C_per_s": "1.6e+12", "log10_rate_constant_per_s": {"rev-vdW-DF2": [6.0, 7.1, 7.9], "r²SCAN+rVV10": [7.4, 8.3, 8.9], "optB88-vdW": [6.3, 7.4, 8.1], "RPBE": [-4.8, -1.8, 0.3], "range": [12.2, 10.1, 8.6], "range_without_RPBE": [1.4, 1.2, 1.0]}}, "from_the_gas": {"about": "Of an ideal gas that is trapped at every collision, and then either leaves or takes this step, on 15 sites a nm². It assumes a free way to where the path begins, which may be a ready hole in the layer, so the real chance may be orders of magnitude lower.", "collisions_per_site_and_s_at_10_Pa": [4500.0, 4100.0, 3800.0], "log10_chance_per_collision_if_the_way_in_is_free": {"rev-vdW-DF2": [-7.5, -7.1, -6.8], "r²SCAN+rVV10": [-5.0, -5.1, -5.1], "optB88-vdW": [-4.9, -5.0, -5.0], "RPBE": [-27.4, -23.6, -20.8], "range": [22.5, 18.6, 15.8], "range_without_RPBE": [2.6, 2.1, 1.8]}}}, "in_rev-vdW-DF2": {"apart": {"Pt(MeCp)(CH3)3*": "it lies clear of the slab"}, "along_the_path": {"before": {"eV_against_the_top_on_the_structures_mesh": -0.52, "parting_Pt1–C6_Å": 2.07, "bonded": "it lies clear of the slab"}, "top": {"eV_against_the_top_on_the_structures_mesh": 0.0, "parting_Pt1–C6_Å": 2.4, "bonded": "C to 1 Si"}, "after": {"eV_against_the_top_on_the_structures_mesh": -0.99, "parting_Pt1–C6_Å": 4.12, "bonded": "C to 1 Si"}}, "at_the_top": {"bonds_to_the_slab_Å": {"C6–Si(s)": [2.29]}, "own_bonds_Å": {"Pt1–C2": 2.07, "Pt1–C6": 2.4, "Pt1–C10": 2.08, "Pt1–C18": 2.39, "C14–C18": 1.49, "Pt1–C19": 2.39, "C18–C19": 1.42, "Pt1–C21": 2.33, "C19–C21": 1.44, "Pt1–C23": 2.29, "C21–C23": 1.42, "Pt1–C25": 2.29, "C18–C25": 1.44, "C23–C25": 1.44}, "bader_charge_e": -0.03, "bader_charges_e": {"Pt1": 0.44, "C2": -0.08, "C6": -0.35, "C10": -0.1, "C14": 0.04, "C18": -0.05, "C19": -0.1, "C21": -0.1, "C23": -0.08, "C25": -0.1}, "work_function_eV": {"the_layer_alone": 3.67, "with_it": 3.41}, "wavenumbers_cm-1": "470i 33 41 48 58 63 83 107 117 128 144 162 180 185 210 218 235 258 269 275 301 330 531 538 558 567 620 712 774 798 807 819 822 825 830 844 873 897 903 913 960 1007 1016 1030 1063 1199 1207 1221 1225 1310 1319 1328 1362 1371 1377 1409 1418 1424 1430 1433 1443 1474 2926 2935 2939 2985 2986 3006 3012 3016 3027 3034 3102 3122 3130 3143 3157 3181", "to_the_nearest_spectators_Å": ["H8–H(l) 2.16", "H22–H(l) 2.30", "H22–N(l) 2.34"], "structure_Å": "Pt1 0.00 0.00 4.33; C2 -1.46 -1.28 5.05; H3 -1.26 -2.30 4.68; H4 -2.47 -0.97 4.75; H5 -1.41 -1.28 6.15; C6 -1.04 0.11 2.17; H7 -1.17 1.19 2.25; H8 -1.88 -0.55 2.38; H9 -0.11 -0.30 1.78; C10 -1.34 1.44 5.00; H11 -0.88 2.43 4.94; H12 -2.27 1.44 4.41; H13 -1.61 1.23 6.05; C14 2.23 2.41 5.48; H15 1.35 2.74 6.05; H16 2.40 3.12 4.67; H17 3.10 2.47 6.16; C18 2.07 1.02 4.97; C19 2.20 0.59 3.62; H20 2.42 1.22 2.76; C21 2.04 -0.84 3.57; H22 2.13 -1.46 2.68; C23 1.80 -1.30 4.89; H24 1.63 -2.33 5.20; C25 1.79 -0.15 5.76; H26 1.66 -0.16 6.84; Si(s) -1.60 0.34 -0.03; H(l) -2.73 -2.43 3.03; H(l) 0.72 -3.27 2.92; N(l) 3.71 -2.83 1.62"}}, "notes": ["Pt(MeCp)(CH3)3* is bound differently on the clean face (C to 1 Si), so the two faces' values are of unlike states.", "In RPBE the reactant lies above the free molecule at this structure, so barriers and rates from that state mean little there."], "run_times": ["a search for a fragment's layers with the learned potential PET-MAD (204 atoms): 10,237 s on 16 vCPUs (AMD EPYC).", "anneals by molecular dynamics, and relaxations with a learned potential, and not DFT (150 atoms): 107 s on one shared H100.", "relaxations with a learned potential, and not DFT (150 atoms): 2 s on one shared H100.", "rev-vdW-DF2 relaxation of a slab in our DFT code, 4 runs (150 atoms): 152 to 258 s each on 16 vCPUs (AMD EPYC).", "rev-vdW-DF2 single point on a slab in our DFT code, with a search for lower electronic states, 4 runs (150 to 176 atoms): 87 to 437 s each on 16 vCPUs (AMD EPYC, Intel Xeon).", "a search for a fragment's poses with the learned potential PET-MAD (122 atoms): 1,236 s on 16 vCPUs (AMD EPYC).", "a search for a step's saddles with the learned potential PET-MAD, 3 runs (122 to 176 atoms): 2,032 to 8,426 s each on 16 vCPUs (AMD EPYC).", "a search for a fragment's poses among spectators with the learned potential PET-MAD (176 atoms): 993 s on 16 vCPUs (AMD EPYC).", "rev-vdW-DF2 search for a saddle and its ends in our DFT code, with the learned potential PET-MAD choosing the steps, 2 runs (176 atoms): 1,604 to 2,378 s each on 16 vCPUs (AMD EPYC).", "r²SCAN+rVV10 single point on a slab in our DFT code, with a search for lower electronic states, 2 runs (150 to 176 atoms): 227 to 262 s each on 16 vCPUs (AMD EPYC).", "optB88-vdW single point on a slab in our DFT code, with a search for lower electronic states, 2 runs (150 to 176 atoms): 71 to 89 s each on 16 vCPUs (AMD EPYC, Intel Xeon).", "RPBE single point on a slab in our DFT code, with a search for lower electronic states, 2 runs (150 to 176 atoms): 70 to 121 s each on 16 vCPUs (AMD EPYC, Intel Xeon).", "rev-vdW-DF2 force constants of an adsorbate by finite differences in our DFT code, 5 runs (176 atoms): 907 to 2,545 s each on 16 vCPUs (AMD EPYC, Intel Xeon)."]}